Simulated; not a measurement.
{"formula": "BaAg2VSe3S", "space_group": "P1", "property": "relaxed structure and formation energy", "method": {"name": "r²SCAN+rVV10", "program": "dft"}, "notes": ["A learned potential took the relaxation's first steps, and DFT finished it. No distortion of lower symmetry was looked for, except any that an order of spins or orbitals brings, so the crystal may be unstable against one.", "The hull is built from a list of measured and predicted phases of these elements, in the same method. Most of those were relaxed by a learned potential and then loosely by DFT, which in a few left the potential's cell as it was.", "In our tests the cohesive energies of 22 transition metals missed by 0.4 eV per atom on average, and a compound carries its elements' errors in proportion.", "The states at the Fermi level are averaged over about 0.1 eV.", "A label such as Ag1 counts that element's sites, in the structure's order.", "Our list of phases has no other structure of this formula, so none was compared.", "Without a U, r²SCAN+rVV10 can turn an insulating sulfide or selenide with moments into a metal, as r²SCAN did GaV₄S₈ in our tests, though most such metals had no gap in HSE06 either.", "r²SCAN+rVV10 can give a metal moments that are too large, or that the real one lacks, and can choose the wrong order."], "values": {"formation_energy_eV_per_atom": -0.961, "energy_above_hull_meV_per_atom": 71, "cohesive_energy_eV_per_atom": 4.05, "band_gap_eV": 0.0, "states_at_fermi_level_per_eV_per_atom": 0.11, "unenhanced_sommerfeld_coefficient_mJ_per_K2_per_mol_of_atoms": 0.26, "density_g_per_cm3": 5.56, "volume_Å3_per_atom": 25.14, "magnetic_order": "ferromagnetic", "kind_of_order_is_decided_in_this_method": true, "net_moment_μB_per_formula_unit": 1.05, "dimensions_of_bonding": 3, "is_polar": true, "nearest_neighbours_Å": {"V–S": 2.2, "V–Se": 2.35, "Ag–S": 2.48, "Ag–Se": 2.56, "Ba–S": 3.31}, "neighbours": {"Ag1": "3 Se (1 at 2.56, 1 at 2.57 and 1 at 2.89 Å), 1 S at 2.87 Å and 1 Ag at 2.90 Å [AgSe₃S, with angles of 87 to 171°]", "Ag2": "1 S at 2.48 Å, 3 Se (1 at 2.61, 1 at 2.81 and 1 at 2.93 Å) and 1 Ag at 2.90 Å [AgSSe₃, with angles of 87 to 174°]", "Ba": "2 S at 3.31 and 3.32 Å and 6 Se at 3.34 to 3.39 Å [BaS₂Se₆ triangular dodecahedron]", "V": "1 S at 2.20 Å and 3 Se (1 at 2.35 and 2 at 2.37 Å) [VSSe₃ tetrahedron, angles 103 to 121°]", "Se1 and Se2": "1 V at 2.37 Å, 2 Ag at 2.57 to 2.89 Å and 2 Ba at 3.34 to 3.39 Å", "Se3": "1 V at 2.35 Å, 2 Ag at 2.56 and 2.93 Å and 2 Ba at 3.34 and 3.35 Å", "S": "1 V at 2.20 Å, 2 Ag at 2.48 and 2.87 Å and 2 Ba at 3.31 and 3.32 Å"}, "shortest_distances_of_other_pairs_Å": {"Ag–V": 3.37, "Ag–Ba": 3.86}, "lowest_mixture_of_other_formulas": [{"formula": "BaAg2Se2", "space_group": "Pnma", "share_of_atoms": 0.325, "formation_energy_eV_per_atom": -1.047, "structure_is_by_analogy": true}, {"formula": "Ba2Ag8Se7", "space_group": "Pmn2_1", "share_of_atoms": 0.255, "formation_energy_eV_per_atom": -0.668, "structure_is_by_analogy": true}, {"formula": "V3S4", "space_group": "C2/m", "share_of_atoms": 0.219, "formation_energy_eV_per_atom": -1.323, "structure_is_from": "the Materials Project"}, {"formula": "BaSe3", "space_group": "P-42_1m", "share_of_atoms": 0.12, "formation_energy_eV_per_atom": -1.266, "structure_is_from": "the Materials Project"}, {"formula": "V5Se8", "space_group": "C2/m", "share_of_atoms": 0.081, "formation_energy_eV_per_atom": -0.987, "structure_is_from": "the Materials Project"}], "energy_above_that_mixture_meV_per_atom": 71}, "structure": {"cell": {"a": 6.395, "b": 6.406, "c": 6.444, "alpha": 115.96, "beta": 111.51, "gamma": 100.64}, "sites": [["Ag", "1a", 0, 0, 0], ["Ag", "1a", 0.3429, 0.3703, 0.0054], ["Ba", "1a", 0.6767, 0.183, 0.4891], ["V", "1a", 0.1918, 0.6607, 0.4727], ["Se", "1a", 0.1515, 0.029, 0.4961], ["Se", "1a", 0.2168, 0.7072, 0.8686], ["Se", "1a", 0.8138, 0.328, 0.1009], ["S", "1a", 0.5454, 0.6626, 0.4988]], "relaxed_in": "r²SCAN+rVV10", "before_relaxation": {"source": "a calculated one from the Open Quantum Materials Database", "space_group": "P1", "cell": {"a": 6.52, "b": 6.535, "c": 6.583, "alpha": 117.15, "beta": 110.49, "gamma": 100.68}, "sites": [["Ag", "1a", 0, 0, 0], ["Ag", "1a", 0.3751, 0.3798, 0.0276], ["Ba", "1a", 0.6894, 0.1941, 0.5135], ["V", "1a", 0.2031, 0.687, 0.5098], ["Se", "1a", 0.1704, 0.0461, 0.5205], ["Se", "1a", 0.2221, 0.7143, 0.889], ["Se", "1a", 0.8386, 0.3427, 0.1355], ["S", "1a", 0.5395, 0.6706, 0.5103]]}}, "notes_on_the_results": {"notes": ["Through its 3 Se and 1 S, each Ag shares edges with 4 Ba, and corners with 4 Ag (Ag–Se/S–Ag 134 to 147°) and 4 V. Through its 6 Se and 2 S, Ba shares edges with 8 Ag and 2 V, and corners with 8 Ba and 4 V. Through its 3 Se and 1 S, V shares edges with 2 Ba, and corners with 8 Ag and 4 Ba.", "The formation energy is relative to fcc Ag, bcc Ba, bcc V, trigonal Se and orthorhombic S₈.", "It has no gap, as the valence and conduction bands overlap, by at least 0.40 eV."], "on_the_method": {"known_error": "On compounds with a large volume per atom in our tests, it missed measured formation enthalpies by 0.06 eV per atom and volumes by 1.7% on average. Its competing phases and elements may have used any of our builds. Put on one zero, their energies agreed within 0.13 meV per atom in nine of ten, but about one magnetic run in fifty ended in another state."}}, "run_times": {"relaxation_and_ground_state": ["The learned potential PET-OMat, first guess at the structure, which DFT may not use (8 atoms): 7 s on 4 vCPUs (AMD EPYC).", "r²SCAN+rVV10 single point, 14 runs: from 12 s (8 atoms, 6×6×6 k-mesh, light settings) to 1.9 min (16 atoms, 256 k-points, spin-polarised) on 16 vCPUs (AMD EPYC), summing to 10 min.", "r²SCAN+rVV10 relaxation (8 atoms, 6×6×6 k-mesh, spin-polarised, 7 steps): 62 s on 16 vCPUs (AMD EPYC).", "r²SCAN+rVV10 single point with band energies, 3 runs (8 atoms, 8×8×8 k-mesh, spin-polarised): from 58 s (bands at 52 k-points) to 2.0 min (bands at 584 k-points) on 16 vCPUs (AMD EPYC), summing to 4.0 min.", "Together these used 4.1 vCPU-hours."]}}